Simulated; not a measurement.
{"formula": "NbNi7As2", "space_group": "I4/mmm", "property": "Bader charges", "method": {"name": "r²SCAN, with Bader's analysis of the density", "program": "our DFT code", "known_error": "In our tests on over 100 crystals, our DFT code's and VASP's mean charges of an element differed by 0.01 e in the median, and by about 0.3 e at most, in perchlorates, where our DFT code's match a calculation with all the electrons."}, "notes": ["Sites are numbered by element in the order of the structure's list, and are given only where an element's atoms differ by 0.05 e or more.", "A Bader charge is not an oxidation state: in a salt it's usually smaller, and in an alloy it also counts how the atoms share the space.", "Our own script averages the atoms' charges, and gives any maximum of the density on a bond between two like atoms of a non-metal or metalloid to those atoms.", "Electrons between the atoms, as in an electride, count as an atom's unless the density has a maximum there."], "caution": "The crystal's structure or ground state is in some doubt; see the notes after the results.", "structure": {"cell": {"a": 3.673, "c": 19.015}, "sites": [["Nb", "2a", 0, 0, 0], ["Ni", "2b", 0, 0, 0.5], ["Ni", "4d", 0, 0.5, 0.25], ["Ni", "8g", 0, 0.5, 0.0945], ["As", "4e", 0, 0, 0.3263]], "relaxed_in": "r²SCAN", "starting_structure": "a calculated one from the Alexandria database"}, "values": {"mean_charges_e": {"Nb": 1.27, "Ni": -0.1, "As": -0.29}, "charges_of_unlike_sites_e": {"Ni1": -0.38, "Ni2": 0.15, "Ni3": -0.15}, "mean_basin_volumes_Å3": {"Nb": 12.4, "Ni": 12.0, "As": 15.8}}, "ground_state": {"method": "r²SCAN", "program": "our DFT code", "energy_above_hull_meV_per_atom": 54, "magnetic_order": "ferromagnetic"}, "notes_on_the_results": {"notes": ["The remaining notes are on the crystal's structure and ground state.", "DFT often gives a metal weak moments that the real one lacks, so this one's may not be real."]}, "run_times": {"this_property": ["Our DFT code, r²SCAN single point with Bader charges (10 atoms, 784 k-points, spin-polarised): 52 s on 16 vCPUs (Intel Xeon)."]}}